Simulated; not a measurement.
{"formula": "Y2MoO6", "space_group": "P4_2/mnm", "property": "relaxed structure and formation energy", "method": {"name": "r²SCAN", "program": "dft", "known_error": "On oxides and halides in our tests, it missed measured formation enthalpies by 0.07 eV per atom and volumes by 1% on average. Its competing phases and elements may have used any of our builds. Put on one zero, their energies agreed within 0.13 meV per atom in nine of ten, but about one magnetic run in fifty ended in another state."}, "notes": ["A learned potential took the relaxation's first steps, and DFT finished it. No distortion of lower symmetry was looked for, except any that an order of spins or orbitals brings, so the crystal may be unstable against one.", "The hull is built from a list of measured and predicted phases of these elements, in the same method. Most of those were relaxed by a learned potential and then loosely by DFT, which in a few left the potential's cell as it was.", "In our tests the cohesive energies of 22 transition metals missed by 0.4 eV per atom on average, and a compound carries its elements' errors in proportion.", "A label such as O1 counts that element's sites, in the structure's order.", "The formation energy is relative to hcp Y (ferromagnetic in r²SCAN, unlike the real metal; the moments lower that metal by about 40 meV per Y atom), bcc Mo and O₂ molecules.", "The gap in r²SCAN is typically 20 to 30% too narrow, by our tests."], "structure": {"cell": {"a": 4.953, "c": 9.892}, "sites": [["Y", "4e", 0, 0, 0.3319], ["Mo", "2a", 0, 0, 0], ["O", "4f", 0.2741, 0.2741, 0], ["O", "8j", 0.3159, 0.3159, 0.3553]], "relaxed_in": "r²SCAN", "before_relaxation": {"source": "a calculated one from the Alexandria database", "space_group": "P4_2/mnm", "cell": {"a": 5.016, "c": 9.999}, "sites": [["Y", "4e", 0, 0, 0.3322], ["Mo", "2a", 0, 0, 0], ["O", "4f", 0.2758, 0.2758, 0], ["O", "8j", 0.3155, 0.3155, 0.3545]]}}, "values": {"formation_energy_eV_per_atom": -3.083, "energy_above_hull_meV_per_atom": 127, "cohesive_energy_eV_per_atom": 6.52, "band_gap_eV": 2.31, "gap_is_direct": true, "least_direct_gap_eV": 2.31, "density_g_per_cm3": 5.06, "volume_Å3_per_atom": 13.48, "magnetic_order": "none", "dimensions_of_bonding": 3, "is_polar": false, "nearest_neighbours_Å": {"Mo–O": 1.92, "Y–O": 2.23}, "neighbours": {"Y": "6 O (2 at 2.23, 2 at 2.26 and 2 at 2.30 Å) [YO₆ octahedron, angles 70 to 102°]", "Mo": "6 O (2 at 1.92 and 4 at 1.93 Å) [MoO₆ octahedron, angles 84 to 96°]", "O1": "1 Mo at 1.92 Å and 2 Y at 2.30 Å", "O2": "1 Mo at 1.93 Å and 2 Y at 2.23 and 2.26 Å"}, "shortest_distances_of_other_pairs_Å": {"Y–Mo": 3.28, "Y–Y": 3.33}, "lowest_mixture_of_other_formulas": [{"formula": "Y6MoO12", "space_group": "R-3", "share_of_atoms": 0.528, "formation_energy_eV_per_atom": -3.559, "structure_is_by_analogy": true}, {"formula": "Y2Mo3O12", "space_group": "C2/c", "share_of_atoms": 0.472, "formation_energy_eV_per_atom": -2.729, "structure_is_by_analogy": true}], "energy_above_that_mixture_meV_per_atom": 85}, "measured": ["Measured on Y2MoO6 (C2/c): volume 12.70 Å³/atom (diffraction)."], "notes_on_the_results": {"notes": ["Through its 6 O, Y shares edges with 1 Y and 1 Mo, and corners with 4 Y (Y–O–Y 119°) and 4 Mo. Through its 6 O, Mo shares edges with 2 Y, and corners with 8 Y.", "The crystal lies 127 meV per atom above another structure of this formula, a measured one (COD 1533443) in space group C2/c. That structure has a formation energy of −3.210 eV per atom and 12.7 Å³ per atom, and is listed with 36 atoms in its primitive cell. On its own mesh of k-points, that structure's gap is 2.4 eV in r²SCAN.", "No moments survive from a start with parallel spins.", "The band gap is direct, at Γ."]}, "run_times": {"relaxation_and_ground_state": ["The learned potential PET-MAD, first guess at the structure, which DFT may not use (18 atoms): 13 s on 4 vCPUs (AMD EPYC).", "r²SCAN single point, 2 runs (18 atoms): 12 s (75 k-points, spin-polarised) and 15 s (192 k-points) on 4 vCPUs (AMD EPYC).", "r²SCAN relaxation (18 atoms, 75 k-points, 6 steps): 14 s on 4 vCPUs (AMD EPYC).", "r²SCAN single point with band energies (18 atoms, 75 k-points, bands at 45 k-points): 7 s on 16 vCPUs (AMD EPYC).", "r²SCAN single point with band energies (18 atoms, 75 k-points, bands at 3 k-points): 8 s on 4 vCPUs (AMD EPYC).", "Together these used 6.0 vCPU-minutes."]}}